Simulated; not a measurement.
{"formula": "C13H8ClNO4", "space_group": "Cc", "property": "effective masses", "method": {"name": "r²SCAN+rVV10 without spin–orbit coupling or phonons, as the bare bands' conductivity masses, averaged over each edge's carriers at 300 K", "program": "The DFT code and BoltzTraP2 26.3.1"}, "notes": ["A carrier's mass is the harmonic mean over directions.", "The distance to the next band is the least at one k-point, among the states within 0.1 eV of the edge.", "Values are capped at 50 mₑ. A heavier mass is only rough, and the interpolation's noise can make it far too light.", "The remaining notes are on the crystal's structure and ground state.", "In a crystal of molecules, the gap in r²SCAN+rVV10 was typically 35 to 45% narrower than by G₀W₀ in our tests."], "values": {"electron_mass_mₑ": 7.2, "electron_masses_by_direction_mₑ": {"at 4° from the normal to the ab plane": 3.0, "along b": 19, "at 4° from a": 33}, "electron_density_of_states_mass_mₑ": 9.1, "effective_density_of_conduction_states_at_300_K_per_cm3": 6.9e+20, "conduction_bottom_at": "Γ", "distance_to_the_next_conduction_band_eV": 0.01, "hole_mass_mₑ": 8.1, "hole_masses_by_direction_mₑ": {"along b": 4.0, "at 3° from a": 8.8, "at 3° from the normal to the ab plane": "over 50"}, "hole_density_of_states_mass_mₑ": 8.5, "effective_density_of_valence_states_at_300_K_per_cm3": 6.2e+20, "valence_top_at": "Γ", "distance_to_the_next_valence_band_eV": 0.0}, "structure": {"cell": {"a": 8.295, "b": 11.116, "c": 13.498, "beta": 109.01}, "sites": [["C", "4a", 0, 0.0562, 0], ["C", "4a", 0.0025, 0.1095, 0.8267], ["C", "4a", 0.1596, 0.1076, 0.0412], ["C", "4a", 0.1623, 0.1613, 0.8706], ["C", "4a", 0.1782, 0.2423, 0.5119], ["C", "4a", 0.222, 0.1822, 0.4347], ["C", "4a", 0.2431, 0.1621, 0.9784], ["C", "4a", 0.2843, 0.2457, 0.6151], ["C", "4a", 0.378, 0.1228, 0.4618], ["C", "4a", 0.4027, 0.2327, 0.0221], ["C", "4a", 0.4235, 0.4426, 0.3922], ["C", "4a", 0.4383, 0.184, 0.6416], ["C", "4a", 0.4855, 0.1228, 0.5653], ["H", "4a", 0.1061, 0.4246, 0.0866], ["H", "4a", 0.1355, 0.1805, 0.3549], ["H", "4a", 0.2243, 0.2027, 0.8201], ["H", "4a", 0.2463, 0.2961, 0.6726], ["H", "4a", 0.4134, 0.0758, 0.4016], ["H", "4a", 0.4416, 0.4877, 0.5509], ["H", "4a", 0.4421, 0.3903, 0.2425], ["H", "4a", 0.5219, 0.1834, 0.7222], ["O", "4a", 0.0229, 0.3052, 0.4817], ["O", "4a", 0.1576, 0.0687, 0.2085], ["O", "4a", 0.4, 0.1088, 0.1876], ["O", "4a", 0.4179, 0.3177, 0.0798], ["N", "4a", 0.245, 0.095, 0.1539], ["Cl", "4a", 0.2268, 0.489, 0.8384]], "relaxed_in": "r²SCAN+rVV10", "starting_structure": "a measured one from the Crystallography Open Database"}, "ground_state": {"method": "r²SCAN+rVV10", "program": "dft", "energy_above_hull_meV_per_atom": 400, "magnetic_order": "none"}, "notes_on_the_results": {"notes": ["Holes, whose edge lies at Γ: 4.04 mₑ along b, 8.75 at 3° from a and 110 at 3° from the normal to the ab plane, with a harmonic mean of 8.09. Their density-of-states mass, with all bands and valleys, is 8.50 mₑ. At the edge's own wavevector, the next band lies 0.03 eV lower. Among the states within 0.1 eV of the edge, that vertical distance falls to zero.", "The remaining notes are on the crystal's structure and ground state.", "Its volume ends 7% smaller and its cell's b ends 6% shorter than in the measured structure from which it began. The calculation leaves out thermal and zero-point expansion."], "on_the_method": {"known_error": "We have no test on crystals of molecules or on bands as narrow as its electrons' and holes', whose masses depend strongly on the functional, and whose real carriers often hop as small polarons."}}, "run_times": {"this_property": ["r²SCAN+rVV10 single point with band energies, 7 runs (54 atoms, 18 k-points): from 9 s (bands at 1 k-point) to 1.9 min (bands at 320 k-points) on 16 vCPUs, summing to 6.7 min.", "BoltzTraP2, band interpolation and Boltzmann transport (54 atoms, 6 bands, 439 irreducible k-points): 13 s on 4 vCPUs (AMD EPYC).", "Together these used 1.8 vCPU-hours."]}}